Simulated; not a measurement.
{"formula": "Na3Ce3TiS8", "space_group": "R-3m", "property": "band gap", "method": {"name": "HSE06, without phonons or spin–orbit coupling", "program": "dft", "known_error": "We have no test on such magnets, and in our tests on 44 magnetic insulators of 3d metals HSE06 missed the measured gap by 0.7 eV on average."}, "notes": ["Coordinates of k are in the reciprocal axes of the conventional cell.", "The remaining notes are on the crystal's structure and ground state.", "r²SCAN leaves the 4f electron of trivalent Ce at the Fermi level, which can make an insulator a metal. A partly filled 4f shell has several states in r²SCAN, and a calculation can end in one that is up to 0.1 eV per atom above the lowest.", "r²SCAN can give a metal moments that are too large, or that the real one lacks, and can choose the wrong order."], "caution": "The crystal's structure or ground state is in some doubt; see the notes after the results.", "structure": {"cell": {"a": 8.072, "c": 19.891}, "sites": [["Na", "9d", 0.5, 0, 0.5], ["Ce", "9e", 0.5, 0, 0], ["Ti", "3a", 0, 0, 0], ["S", "6c", 0, 0, 0.2535], ["S", "18h", 0.1479, 0.8521, 0.0712]], "relaxed_in": "r²SCAN", "starting_structure": "a calculated one from the Alexandria database"}, "values": {"band_gap_eV": 2.14, "gap_type": "direct", "valence_top_at": "Γ", "conduction_bottom_at": "Γ", "least_direct_gap_eV": 2.14}, "ground_state": {"method": "r²SCAN", "program": "dft", "energy_above_hull_meV_per_atom": 41, "band_gap_eV": 0.0, "magnetic_order": "ferromagnetic", "kind_of_order_is_decided_in_this_method": false}, "notes_on_the_results": {"notes": ["Both edges belong to the majority spin.", "The valence bands are as high at the zone-boundary point k = (0, 0, 1.5), to within 0.01 eV.", "HSE06 was started in more than one way, since it can stay in whichever state of an open shell it begins with.", "The run that is given began from a filling of the orbitals that a search in PBEsol+U had found, with a U on the d or f orbitals in its semilocal first stage alone.", "It ends 7.9 meV per atom below the state that HSE06 reaches from r²SCAN's moments alone, on the same structure.", "The structure was relaxed as a metal's, since r²SCAN leaves it no gap.", "The remaining notes are on the crystal's structure and ground state.", "The magnetic order is undecided, since the states that were compared may fill their orbitals differently."]}, "run_times": {"this_property": ["HSE06 single point with band energies (15 atoms, 50 k-points, bands at 2 k-points, spin-polarised): 12 min on 16 vCPUs (Intel Xeon).", "HSE06 single point with band energies (15 atoms, 50 k-points, bands at 2 k-points, spin-polarised): 2.0 min on 32 vCPUs (Intel Xeon).", "PBEsol+U single point (15 atoms, 2×2×2 k-mesh, spin-polarised): 4.7 min on 4 vCPUs (Intel Xeon).", "PBEsol+U single point (15 atoms, 2×2×2 k-mesh, spin-polarised): 9 s on 16 vCPUs (Intel Xeon).", "PBEsol+U search for the lowest filling of the orbitals (15 atoms, 2×2×2 k-mesh, spin-polarised, light settings): 3.4 min on 4 vCPUs (Intel Xeon).", "Together these used 4.8 vCPU-hours."]}}